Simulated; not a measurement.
{"material": "amorphous Zn₆₉Ga₂₂In₉ oxide", "nominal_atomic_percent": {"Ga": 10.21, "In": 4.18, "O": 53.6, "Zn": 32.02}, "how_its_cells_were_made": "The learned potential PET-MAD-S 1.6 cooled 6 melts of about 98 atoms (starting temperature 2700 to 3100 K) at 58 to 68 K/ps, with its pressure corrected to DFT's, to 45% of their starting temperature, and then to 300 K in a few ps. VASP, in r²SCAN+rVV10 without spin, then relaxed each glass's atoms and volume at 0 K. Springs kept the hot anions from pairing. So fast a quench leaves more disorder than a real glass has, and the composition may really crystallise or unmix.", "cell": "Number 4 of 6. One cell's values scatter about the glass's.", "atoms_in_the_cell": {"Ga": 10, "In": 4, "O": 53, "Zn": 32}, "structure": {"method": "A learned potential's quench, last relaxed in r²SCAN+rVV10 by our DFT code.", "cubic_cell_side_angstrom": 10.719, "positions_angstrom": {"Ga": [[0.01, 0.08, 3.39], [8.09, 10.24, 0.99], [9.62, 5.05, 0.05], [7.43, 5.76, 8.67], [4.1, 6.73, 3.34], [1.68, 10.35, 6.25], [6.71, 4.33, 3.72], [6.6, 8.82, 9.32], [2.14, 4.62, 4.5], [1.91, 6.33, 0.07]], "In": [[4.33, 2.03, 5.02], [4.71, 4.41, 9.0], [4.61, 0.12, 7.64], [0.81, 5.6, 7.3]], "O": [[10.33, 7.03, 3.84], [0.82, 9.75, 4.74], [2.91, 2.56, 1.37], [1.82, 6.05, 5.54], [1.46, 10.4, 2.14], [6.23, 9.35, 3.91], [5.42, 6.99, 2.02], [5.89, 1.23, 6.22], [8.67, 3.58, 0.6], [3.09, 0.84, 6.37], [0.65, 3.97, 3.48], [5.85, 3.94, 2.16], [8.4, 9.87, 6.36], [9.86, 1.21, 4.68], [8.65, 0.51, 10.28], [6.53, 4.62, 7.52], [0.78, 3.65, 8.08], [7.27, 0.75, 2.08], [10.26, 1.6, 2.18], [5.51, 3.79, 5.06], [4.14, 0.47, 3.7], [3.28, 2.89, 8.86], [5.84, 2.65, 9.87], [0.89, 7.1, 1.48], [7.62, 5.93, 3.94], [4.96, 9.17, 6.43], [8.37, 2.13, 7.55], [6.37, 5.59, 10.23], [0.6, 0.79, 7.23], [7.55, 7.57, 8.3], [3.23, 0.19, 9.22], [0.7, 4.62, 0.46], [9.16, 5.16, 8.97], [3.03, 8.19, 3.68], [2.24, 8.78, 7.06], [1.3, 6.54, 9.09], [6.32, 10.53, 8.78], [8.02, 3.16, 4.34], [3.06, 5.25, 3.02], [0.45, 9.58, 9.7], [2.67, 3.21, 5.46], [4.47, 0.06, 0.91], [10.51, 7.44, 6.85], [3.51, 5.21, 0.03], [0.74, 1.73, 10.44], [9.59, 9.7, 2.06], [8.94, 6.39, 1.1], [3.01, 7.9, 0.48], [4.88, 8.15, 9.31], [7.22, 8.74, 0.37], [9.9, 4.57, 6.09], [3.96, 5.83, 7.64], [5.1, 6.72, 4.86]], "Zn": [[7.33, 1.41, 9.1], [9.8, 7.8, 2.09], [0.26, 10.44, 0.6], [6.67, 10.13, 5.7], [6.78, 3.67, 0.51], [0.91, 8.3, 8.44], [9.56, 3.56, 7.84], [7.02, 2.92, 6.31], [1.28, 0.48, 9.03], [1.66, 3.4, 9.86], [3.96, 7.75, 7.46], [4.69, 6.86, 0.13], [9.46, 0.71, 6.58], [2.09, 2.46, 7.19], [7.11, 6.82, 1.09], [1.01, 2.85, 1.78], [5.63, 10.57, 2.47], [4.17, 1.63, 10.33], [0.99, 7.8, 5.1], [10.03, 3.16, 4.73], [0.49, 5.67, 2.65], [8.45, 1.69, 3.18], [4.24, 9.34, 4.64], [5.12, 5.37, 6.19], [3.98, 4.14, 1.67], [3.06, 0.77, 2.1], [6.63, 7.53, 3.91], [2.1, 8.56, 2.06], [9.61, 1.99, 0.25], [8.91, 8.3, 7.16], [3.74, 9.45, 10.37], [9.25, 5.92, 4.94]]}}, "density": {"method": "The volume that VASP's r²SCAN+rVV10 gave after the learned potential's quench.", "known_error": "It was 4% from the measured density (root mean square) in 45 oxide glasses and dense films.", "g_per_cm3": 5.52}, "thermal_conductivity": {"method": "Calculated by the harmonic theory of Allen and Feldman, in r²SCAN+rVV10 without spin, by our plane-wave PAW DFT code. That relaxed the cell's atoms again at its volume, to 0.003 eV/Å, and found its force constants by perturbation theory, at 500 eV and Γ. They were interpolated to 4×4×4 wavevectors, with the long-ranged forces of the Born charges. A mode's diffusivity sums its couplings to the others by the heat flux, and we gave that sum's delta function a Gaussian's standard deviation of 0.94 meV, which is four spacings of the lower half of the modes. The modes have Bose–Einstein statistics, and the structure is frozen at every temperature. Anharmonicity, the long free paths of sound waves, any electrons' heat and a film's interfaces are left out.", "known_error": "It usually reads low, and it failed its check on films. For about 55 bulk oxide glasses at room temperature, it gave a median 0.8 of the measured value, and 0.65 to 1.1 for eight in ten. About a quarter of those were measured as diffusivities, which we multiplied by our own heat capacities. For 19 oxide and nitride films the median was 0.8 too, but that range was 0.5 to 1.6, and it predicted the changes between one laboratory's films no better than assuming none. In–Zn and In–Ga–Zn oxides read 0.45 to 0.75, and no oxide of Hf or Zr could be checked. Other temperatures are nearly unchecked, and the cold values can be much lower still, as Si₃N₄'s was at 100 K.", "at_300_k_w_per_m_k": 0.79, "along_x_y_and_z_at_300_k_w_per_m_k": [0.74, 0.851, 0.778], "by_temperature_w_per_m_k": {"100 K": 0.488, "150 K": 0.615, "200 K": 0.697, "250 K": 0.752, "300 K": 0.79, "400 K": 0.835, "500 K": 0.86, "600 K": 0.875}}, "dielectric_response": {"method": "Perturbation theory in r²SCAN+rVV10 by our DFT code, on a shifted 2×2×2 mesh, with the ions' part from the harmonic modes at Γ. One soft mode can dominate that part in a cell.", "known_error": "These weren't themselves checked against measurements. In 356 oxide cells both constants were a median 2% above those of a method in VASP, whose static constant erred by about 25% against measured oxides. That one was 1.6 to 1.8 times too high for five of nine films with much La or Zr, and only 0.4 to 0.6 of the four highest measured constants, those of Nb₂O₅, SrTa₂O₆, LaLuO₃ and a bismuth borate.", "electronic_dielectric_constant": 4.09, "static_dielectric_constant": 14.5, "mean_born_charges_e": {"Ga": 2.83, "In": 3.11, "O": -2.04, "Zn": 2.1}}, "run_times": ["r²SCAN+rVV10 relaxation, perturbation theory with a field and Allen–Feldman sums in our DFT code (99 atoms): 558 s on 16 vCPUs (AMD EPYC)."]}